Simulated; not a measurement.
{"formula": "NaAmW2O8", "space_group": "I-4", "property": "refractive index and optical absorption", "method": {"name": "r²SCAN by independent particles, moved to HSE06's gap, without excitons, local fields, phonons or spin–orbit coupling", "program": "dft", "known_error": "In our test on PbTe, whose gap spin–orbit coupling nearly closes, this method falsely made it a solar cell of 28% efficiency."}, "notes": ["Spin–orbit coupling, which is left out, splits a partly filled f shell, and may change the gap and this spectrum markedly.", "The onsets share the error of HSE06's gap. We have no test on such magnets, and in our tests on four magnetic dioxides of actinides HSE06 missed the measured gap by 0.3 eV on average.", "Coordinates of k are in the reciprocal axes of the conventional cell.", "The remaining notes are on the crystal's structure and ground state.", "Nearly all the compounds of Am from which the hull is built are copies of like elements' compounds, so a missing competing phase is likelier than usual.", "A partly filled 5f shell has several states in r²SCAN, and a calculation can end in one that is up to 0.1 eV per atom above the lowest, with another gap and another ranking of the magnetic orders. In our tests against measurement, r²SCAN bound trivalent americium too weakly, by about 0.8 eV for each Am atom, and tetravalent by 0.4. So it can make americium divalent where it really isn't.", "The ground state's moments on americium are the spins alone, without the orbital moments that spin–orbit coupling brings. In trivalent americium, the usual kind, the orbital moment cancels the spin, so americium may really have no moment.", "r²SCAN puts the filled 5f levels of americium too high and the empty ones too low, so the real gap may be much wider than r²SCAN's, as it was by 1.5 to 2 eV in our tests of three dioxides.", "The ground state's two gaps alone don't show whether spin–orbit coupling has inverted the bands.", "With spin–orbit coupling a gap in r²SCAN is usually too narrow, unless the bands are inverted, so it needn't be nearer the real one than the gap without.", "r²SCAN can choose the wrong magnetic order, or give one to a crystal that really has none."], "caution": "Some of these results are doubtful; see the notes after them.", "structure": {"cell": {"a": 5.288, "c": 11.351}, "sites": [["Na", "2a", 0, 0, 0], ["Am", "2c", 0, 0.5, 0.25], ["W", "2b", 0, 0, 0.5], ["W", "2d", 0, 0.5, 0.75], ["O", "8g", 0.1489, 0.2367, 0.4113], ["O", "8g", 0.1577, 0.7387, 0.8343]], "relaxed_in": "r²SCAN", "starting_structure": "a guess, made by putting other elements into another crystal's structure, with its cell estimated from like compounds, by learned potentials and a fit to DFT's volumes"}, "values": {"refractive_index_at_long_wavelengths": 1.95, "electronic_permittivity": 3.79, "refractive_index_at_589_nm": 1.98, "refractive_index_at_589_nm_by_polarisation": {"across c": 1.99, "along c": 1.95}, "birefringence_at_long_wavelengths": 0.039, "birefringence_at_589_nm": 0.043, "abbe_number": 42, "onset_of_direct_absorption_at_1_per_μm_eV": 3.59, "onset_above_band_gap_eV": 0.06, "onset_of_direct_absorption_at_10_per_μm_eV": 5.66, "direct_absorption_at_589_nm_per_μm": 0, "efficiency_of_an_ideal_solar_cell_0.5_μm_thick_by_direct_absorption_percent": 0.7}, "ground_state": {"method": "r²SCAN", "program": "dft", "energy_above_hull_meV_per_atom": 0, "magnetic_order": "ferromagnetic", "kind_of_order_is_decided_in_this_method": false}, "notes_on_the_results": {"notes": ["Spin–orbit coupling takes much of r²SCAN's gap, so this spectrum, which lacks it, may be far from the real one.", "Every transition is moved up by 2.72 eV, which makes the least direct gap 3.59 eV, as in HSE06. The band gap in HSE06 is 3.52 eV, and without phonons nothing is absorbed between the two.", "The transition across r²SCAN's least direct gap, at a point near k = (0.07, 0.24, 0), is forbidden or nearly so: its Kane energy 2|p|²/m is under 0.01 eV. No transition at that point up to 3.0 eV higher has a mean Kane energy of 1 eV.", "Up to 11 eV, the mean ε₂, smoothed by 0.1 eV, has peaks of 1.5 at 6.2 eV and 6.7 at 8.2 eV.", "The shift exceeds the gap that it corrects, so the strength of the absorption near the edge is uncertain. Where that absorption is strong, the index is uncertain too, even at long wavelengths. In a magnet one shift for all transitions is crude, and those within an ion's own shell, which colour many such crystals, are missing. With Am, spin–orbit coupling could lower the edge by anything from almost nothing to about 1.2 eV, and no value from this spectrum is corrected for that. If p, d or f levels of Am and W form a band edge, spin–orbit coupling mixes them, which can brighten a weak or forbidden transition, though not one that parity forbids. r²SCAN misplaces the f levels of Am, so the transitions from or to them are unreliable.", "The remaining notes are on the crystal's structure and ground state.", "The magnetic order is undecided, since the lowest states are too close to rank with confidence."]}, "run_times": {"this_property": ["HSE06 single point with band energies, 2 runs (12 atoms, 4×4×4 k-mesh, bands at 2 k-points, spin-polarised): 82 to 86 s each on 16 vCPUs (Intel Xeon).", "PBEsol+U single point, 2 runs (12 atoms, 16 k-points, spin-polarised): 9 to 10 s each on 4 vCPUs (Intel Xeon).", "PBEsol+U search for the lowest filling of the orbitals (12 atoms, 16 k-points, spin-polarised, light settings): 21 s on 4 vCPUs (Intel Xeon).", "r²SCAN single point with independent-particle optics, 2 runs (12 atoms, 256 k-points, spin-polarised): 2.0 min (1 k-point for the optics, 38 empty bands) and 13 min (58 empty bands, k·p interpolation between the k-points) on 4 vCPUs (Intel Xeon).", "Together these used 1.8 vCPU-hours."]}}